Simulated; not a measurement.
{"formula": "ZnSc2O4", "space_group": "Fd-3m", "property": "point defect", "of": {"defect": "Sc on Zn's site"}, "method": {"name": "HSE06 supercell at one k-point, with the atoms held where r²SCAN left them after a search in PBEsol, and corrected for its size", "program": "VASP 6.6.1, with our DFT code for the band gap and the permittivities, and pydefect 0.10.1 for the correction", "known_error": "This sort of defect wasn't checked systematically, but donors' levels deeper than 0.1 eV were 0.3 eV from measured ones on average, and anion vacancies' 0.5 eV."}, "notes": ["Charges from +1 to −1 were calculated, in a supercell of 84 atoms whose images lie 10.7 Å apart. There, at one mean-value k-point, away from Γ, VASP relaxed nine defect structures with PBEsol, and then, with r²SCAN, the best at each charge that the defect held. A relaxation stops, often at its first step in the second functional, once it is predicted to gain under 4 meV more in the first or 8 meV in the second, and that gain is counted. One that runs out of steps may have up to 50 meV left. The size correction (after Kumagai and Oba) uses a static permittivity of 15.5.", "Only the nearest neighbours are listed, so longer bonds may be left out.", "The remaining notes are on the crystal's structure and ground state.", "The gap in r²SCAN is typically 20 to 30% too narrow, by our tests."], "caution": "Some of these results are doubtful; see the notes after them.", "structure": {"origin_choice": 2, "cell": {"a": 8.727}, "sites": [["Zn", "8a", 0.125, 0.125, 0.125], ["Sc", "16d", 0.5, 0.5, 0.5], ["O", "32e", 0.2587, 0.2587, 0.2587]], "relaxed_in": "r²SCAN", "starting_structure": "a calculated one from the Open Quantum Materials Database"}, "values": {"host_band_gap_eV": 4.88, "stable_charges": [1, 0], "transition_levels": [{"charges": "+1/0", "above_valence_band_eV": 4.85, "below_conduction_band_eV": 0.03, "kind": "shallow donor"}]}, "ground_state": {"method": "r²SCAN", "program": "our DFT code", "energy_above_hull_meV_per_atom": 41, "magnetic_order": "none"}, "notes_on_the_results": {"notes": ["VASP then ran HSE06 on two of the defect's structures and on the perfect cell, with the atoms held. Those are the states that were stable in r²SCAN or might become so, with any other spin that lay lowest in PBEsol but that neither of the two could hold, and the hybrid hasn't tested any other charge. The valence-band top is the perfect cell's highest level, moved by r²SCAN's step from its k-point to the true top, and the gap of 4.9 eV is HSE06's by our DFT code.", "As the Fermi level rises through the gap, the defect's charge goes from +1 to 0. (+1/0) is shallow: no deeper state of its electron was found, and a hydrogen-like model with a calculated band mass of 0.47 free-electron masses binds it by roughly 0.027 eV. No negative state was found to be stable in the gap.", "Counting from the valence-band top, the study from r²SCAN's energies, in the same gap, has (+1/0) shallow, about 0.027 eV from the conduction-band bottom by a hydrogen-like model.", "At a charge of +1, it has 4 O at 2.02 Å, where Zn had 4 O at 2.02 Å.", "In HSE06 some of the charge is in a band at a charge of 0, so that state is left out.", "Where Sc has a partly filled d or f shell, its levels are less sure, since its structures and spins come from semilocal functionals, and a hybrid too can misplace such a shell. At a charge of −1 the extra electrons spread widely from each of the search's usual starting structures that settled in PBEsol, whose conduction band lies too low. So three distorted starting structures were relaxed again at a k-point where that band lies 0.48 eV higher. None gave a settled structure with those electrons localised in the gap. A DX centre isn't ruled out.", "These further numbers aren't settled. A state at a charge of 0 isn't counted, since some of the charge is in a band. If it is counted, then by HSE06's own states, at +1 and 0, (+1/0) lies 0.33 eV inside the conduction band. The energy of so spread an electron depends on the cell. At its one k-point, the perfect crystal's lowest empty level lies 0.50 eV above the conduction-band bottom, and the electron gains up to 0.13 eV by exchange with itself.", "A shallow level's depth isn't the hybrid's own, since the model takes its mass and permittivity from the study in r²SCAN. HSE06 often makes so wide a gap too narrow, by a few tenths of an eV or, in the widest, by over 2 eV, so levels may lie further from one edge or both than is given, and one just inside the true gap may be missed."]}, "run_times": {"this_property": ["Our DFT code, r²SCAN single point (14 atoms, 4×4×4 k-mesh): 3 s on 4 vCPUs (AMD EPYC 9R45).", "Our DFT code, HSE06 single point (14 atoms, 3×3×3 k-mesh): 9 s on 16 vCPUs (AMD EPYC).", "Our DFT code, r²SCAN single point with band energies (14 atoms, 5×5×5 k-mesh, bands at 4 k-points): 6 s on 4 vCPUs (Intel Xeon Platinum 8375C).", "Our DFT code, r²SCAN DFPT Γ-point phonons, permittivity and Born charges with their ground state (14 atoms, 4×4×4 k-mesh, further k-points of its own for the field's response): 87 s on 4 vCPUs (Intel Xeon Platinum 8375C).", "pydefect, finite-size charge corrections, 13 runs: 2 to 4 s each on 4 vCPUs (AMD EPYC), summing to 31 s.", "Its runs, timed or not, include those on the perfect crystal, and the semilocal search for the defect's structures."]}}